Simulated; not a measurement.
{"formula": "Ag2CuMnO4", "space_group": "P2/m", "property": "infrared spectrum", "method": {"name": "r²SCAN+U (U = 1.7 eV on Mn), from the harmonic vibrations at Γ and the Born charges, with those charges from Berry phases, and with the electronic permittivity in HSE06", "program": "dft", "known_error": "In our tests of r²SCAN on 200 measured infrared and Raman lines of 41 crystals, half of the frequencies were within 1.6% and nine in ten within 7%, soft ones worst, but no intensity was compared with a measurement; none of those tests was on a magnet."}, "notes": ["In our tests HSE06's electronic permittivity was 5% below the measured one in MnO, and 7 to 25% below PBEsol+U's in four oxides.", "By symmetry, the optical modes are 4Ag + 2Bg, seen in Raman spectra alone; and 5Au + 10Bu, seen in infrared spectra alone.", "Only a few kinds of bond are examined in naming a mode's motion, so it may also stretch others.", "The lines are at their harmonic, transverse frequencies. Stability away from Γ wasn't calculated. Intensities are areas, averaged over directions and for a mole of the formula as it's written. A relative one has the largest as 100, and is null where symmetry forbids the line. Brackets give the direction of the field that is absorbed. Only the main shares of the kinetic energy are given.", "The remaining notes are on the crystal's structure and ground state.", "r²SCAN binds monovalent Cu in oxides too weakly against divalent Cu and the metal, by about 0.1 eV for each Cu atom in our test against measurement. So it makes Cu₂O unstable against CuO and Cu, though the real one is stable.", "r²SCAN+U can choose the wrong magnetic order, or give one to a crystal that really has none."], "caution": "The crystal's structure or ground state is in some doubt; see the notes after the results.", "structure": {"cell": {"a": 5.434, "b": 2.9, "c": 6.46, "beta": 109.58}, "sites": [["Ag", "1a", 0, 0, 0], ["Ag", "1e", 0.5, 0.5, 0], ["Cu", "1f", 0, 0.5, 0.5], ["Mn", "1g", 0.5, 0, 0.5], ["O", "2m", 0.1261, 0, 0.353], ["O", "2n", 0.4552, 0.5, 0.6742]], "relaxed_in": "r²SCAN+U (U = 1.7 eV on Mn)", "starting_structure": "a calculated one from the Materials Project"}, "values": {"infrared_active_lines": 15, "strongest_line_cm-1": 469, "its_intensity_km_per_mol": 1474, "total_intensity_km_per_mol": 4882, "highest_polar_longitudinal_frequency_cm-1": 712, "lines": [{"frequency_cm-1": 69, "symmetry": "Au (∥ b)", "relative_intensity": 0, "raman_active": false, "kinetic_energy": "Ag 99%"}, {"frequency_cm-1": 75, "symmetry": "Bu (⊥ b)", "relative_intensity": 0, "raman_active": false, "kinetic_energy": "Ag 54%, Cu 17%"}, {"frequency_cm-1": 82, "symmetry": "Au (∥ b)", "relative_intensity": 0, "raman_active": false, "kinetic_energy": "Ag 46%, Cu 26%"}, {"frequency_cm-1": 95, "symmetry": "Bu (⊥ b)", "relative_intensity": 0, "raman_active": false, "kinetic_energy": "Ag 88%"}, {"frequency_cm-1": 121, "symmetry": "Bu (⊥ b)", "relative_intensity": 0, "raman_active": false, "kinetic_energy": "Ag 63%, Cu 21%"}, {"frequency_cm-1": 171, "symmetry": "Bu (⊥ b)", "relative_intensity": 0, "raman_active": false, "kinetic_energy": "Cu 61%, Ag 29%"}, {"frequency_cm-1": 183, "symmetry": "Au (∥ b)", "relative_intensity": 1, "raman_active": false, "kinetic_energy": "Cu 42%, Mn 38%, O 19%"}, {"frequency_cm-1": 242, "symmetry": "Ag", "relative_intensity": null, "raman_active": true, "kinetic_energy": "O 100%", "motion": "stretches Cu–O"}, {"frequency_cm-1": 272, "symmetry": "Bu (⊥ b)", "relative_intensity": 8, "raman_active": false, "kinetic_energy": "Cu 44%, O 35%", "motion": "stretches Cu–O"}, {"frequency_cm-1": 329, "symmetry": "Bu (⊥ b)", "relative_intensity": 6, "raman_active": false, "kinetic_energy": "Mn 53%, Ag 29%, O 17%"}, {"frequency_cm-1": 348, "symmetry": "Bg", "relative_intensity": null, "raman_active": true, "kinetic_energy": "O 100%", "motion": "stretches Cu–O"}, {"frequency_cm-1": 396, "symmetry": "Bu (⊥ b)", "relative_intensity": 24, "raman_active": false, "kinetic_energy": "Mn 53%, O 35%"}, {"frequency_cm-1": 464, "symmetry": "Ag", "relative_intensity": null, "raman_active": true, "kinetic_energy": "O 100%", "motion": "stretches Mn–O"}, {"frequency_cm-1": 469, "symmetry": "Au (∥ b)", "relative_intensity": 100, "raman_active": false, "kinetic_energy": "O 71%, Mn 17%", "motion": "stretches Cu–O"}, {"frequency_cm-1": 473, "symmetry": "Bg", "relative_intensity": null, "raman_active": true, "kinetic_energy": "O 100%", "motion": "stretches Mn–O"}, {"frequency_cm-1": 480, "symmetry": "Bu (⊥ b)", "relative_intensity": 56, "raman_active": false, "kinetic_energy": "O 88%", "motion": "stretches Cu–O and Mn–O"}, {"frequency_cm-1": 492, "symmetry": "Au (∥ b)", "relative_intensity": 56, "raman_active": false, "kinetic_energy": "O 79%, Mn 17%", "motion": "stretches Mn–O"}, {"frequency_cm-1": 529, "symmetry": "Ag", "relative_intensity": null, "raman_active": true, "kinetic_energy": "O 100%", "motion": "stretches Cu–O"}, {"frequency_cm-1": 535, "symmetry": "Bu (⊥ b)", "relative_intensity": 28, "raman_active": false, "kinetic_energy": "O 85%"}, {"frequency_cm-1": 663, "symmetry": "Bu (⊥ b)", "relative_intensity": 49, "raman_active": false, "kinetic_energy": "O 78%, Mn 19%", "motion": "stretches Mn–O"}, {"frequency_cm-1": 689, "symmetry": "Ag", "relative_intensity": null, "raman_active": true, "kinetic_energy": "O 100%", "motion": "stretches Mn–O"}]}, "ground_state": {"method": "r²SCAN+U", "program": "dft", "energy_above_hull_meV_per_atom": 5, "magnetic_order": "antiferromagnetic", "kind_of_order_is_decided_in_this_method": false}, "notes_on_the_results": {"notes": ["The Born charges, as means over directions and each element's atoms, are 1.10 for Ag, 1.94 for Cu, 4.05 for Mn and −2.05 for O. A line's dipole needn't follow from the mean Born charges, since their principal values run from 0.58 to 2.12 for Ag, from 0.89 to 2.50 for Cu, from 2.07 to 5.77 for Mn and from −3.36 to −1.05 for O.", "The remaining notes are on the crystal's structure and ground state.", "The crystal lies 5 meV per atom above another structure of this formula, one from our own calculations in space group C2/m.", "The magnetic order is undecided, since the lowest states are too close to rank with confidence.", "The gap depends on the order: in r²SCAN+U and on the same k-points, another state, with a net moment of 2.0 μB per formula unit, has no gap.", "The crystal has moments on Cu, which has no U, and in our tests on such compounds the gap in r²SCAN+U was typically a third of HSE06's."]}, "run_times": {"this_property": ["r²SCAN+U finite-difference Γ-point phonons with their ground state (16 atoms, 192 k-points, spin-polarised): 26 min on 16 vCPUs (Intel Xeon).", "r²SCAN+U single point with Berry-phase polarisation, 17 runs (16 atoms, 273 k-points, spin-polarised): 19 to 53 s each on 16 vCPUs, summing to 10 min.", "HSE06 single point (16 atoms, 40 k-points, spin-polarised): 8.2 min on 16 vCPUs (Intel Xeon).", "HSE06 DFPT permittivity and Born charges with their ground state (16 atoms, 40 k-points, further k-points of its own for the field's response, spin-polarised): 8.7 min on 32 vCPUs (AMD EPYC).", "Together these used 17 vCPU-hours."]}}